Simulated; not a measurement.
{"formula": "FeGa3", "space_group": "P4_2/mnm", "property": "the elastic constants, and the bulk, shear and Young's moduli, in a hybrid", "method": {"name": "small strains in a hybrid, starting from the crystal as relaxed in B3LYP", "program": "dft", "run_in": "B3LYP", "as_run": ["The DFT code strained the relaxed crystal in B3LYP. Its stresses are corrected for a coarse k-mesh by runs of r²SCAN."], "in_general": "The crystal is strained slightly along each independent direction, in the hybrid that relaxed it and its own magnetic order. Each cell's atoms are relaxed on a coarse k-mesh, and r²SCAN's change of stress on a fine one corrects for that, except in a magnetic or correlated insulator, or where a strain nearly closes r²SCAN's gap. The moduli are Hill's means at 0 K. The DFT code relaxes the crystal and each strained cell's atoms, and gives the stresses. Our own scripts combine them and fit the constants."}, "notes": ["The DFT code strained the relaxed crystal in B3LYP. Its stresses are corrected for a coarse k-mesh by runs of r²SCAN."], "structure": {"cell": {"a": 6.268, "c": 6.615}, "sites": [["Fe", "4f", 0.1591, 0.1591, 0], ["Ga", "4c", 0, 0.5, 0], ["Ga", "8j", 0.3464, 0.3464, 0.2639]], "relaxed_in": "B3LYP", "starting_structure": "a measured one from the Crystallography Open Database"}, "values": {"bulk_modulus_in_GPa": 102, "shear_modulus_in_GPa": 68, "Young's_modulus_in_GPa": 168}, "notes_on_the_results": {"notes": ["Elastic constants in GPa (atoms relaxed under strains of about 1%, x along a and y in the plane of a and b): C₁₁ = 190, C₁₂ = 64.2, C₁₃ = 66.0, C₃₃ = 148, C₄₄ = 79.8, C₆₆ = 80.0.", "A polycrystal, by Hill's mean: bulk modulus 102 GPa, shear modulus 68.5 GPa, Young's modulus 168 GPa, Poisson's ratio 0.22.", "Held at the hybrid's lattice and not its own, and with its atoms relaxed, r²SCAN gives a bulk modulus of 95.2 GPa and a shear modulus of 67.0 GPa."]}, "run_times": {"this_calculation": ["r²SCAN relaxation in a fixed cell for the elastic constants, 5 runs (16 atoms, 200 k-points): from 28 s (4 steps) to 64 s (5 steps) on 16 vCPUs (AMD EPYC), summing to 3.7 min.", "B3LYP relaxation in a fixed cell for the elastic constants, 4 runs (16 atoms, 3×3×3 k-mesh): from 1.8 min (3 steps) to 3.4 min (4 steps) on 16 vCPUs (AMD EPYC), summing to 10 min.", "r²SCAN single point for the elastic constants, 6 runs (16 atoms): from 13 s (3×3×3 k-mesh) to 50 s (200 k-points) on 4 vCPUs (Intel Xeon), summing to 2.5 min.", "r²SCAN single point for the elastic constants, 2 runs (16 atoms, 200 k-points): 9 to 11 s each on 16 vCPUs (AMD EPYC).", "Together these used 4.0 vCPU-hours."]}}